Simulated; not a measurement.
{"material": "amorphous Sn₇₈In₁₇Si₅ oxide", "nominal_atomic_percent": {"In": 5.83, "O": 65.69, "Si": 1.72, "Sn": 26.76}, "how_its_cells_were_made": "The learned potential PET-MAD-S 1.6 cooled 6 melts of about 101 atoms (starting temperature 3400 to 3800 K) at 74 to 83 K/ps, with its pressure corrected to DFT's, to 45% of their starting temperature, and then to 300 K in a few ps. VASP, in r²SCAN+rVV10 without spin, then relaxed each glass's atoms and volume at 0 K. Springs kept the hot anions from pairing. So fast a quench leaves more disorder than a real glass has, and the composition may really crystallise or unmix.", "cell": "Number 5 of 6. One cell's values scatter about the glass's.", "atoms_in_the_cell": {"In": 6, "O": 67, "Si": 2, "Sn": 27}, "structure": {"method": "A learned potential's quench, last relaxed in r²SCAN+rVV10 by our DFT code.", "cubic_cell_side_angstrom": 10.967, "positions_angstrom": {"In": [[1.53, 4.99, 0.15], [9.64, 0.26, 9.13], [3.68, 5.19, 3.23], [6.28, 3.77, 1.87], [4.37, 9.74, 6.7], [8.46, 4.82, 8.34]], "O": [[10.41, 9.32, 8.6], [7.92, 1.11, 5.28], [5.93, 5.21, 3.54], [8.17, 1.29, 0.31], [5.58, 0.25, 5.94], [6.49, 6.83, 1.01], [2.24, 6.65, 2.73], [5.17, 7.53, 9.65], [10.49, 4.56, 8.45], [10.52, 0.41, 7.04], [8.89, 7.16, 10.75], [5.42, 2.07, 8.47], [5.5, 8.38, 3.49], [8.64, 4.12, 4.76], [6.51, 10.96, 2.53], [8.73, 6.38, 3.21], [3.29, 6.32, 5.04], [0.27, 10.07, 4.8], [8.2, 4.47, 1.37], [3.06, 1.78, 10.33], [9.47, 6.41, 6.84], [5.73, 2.77, 5.32], [4.61, 4.93, 9.52], [0.77, 5.25, 5.92], [3.8, 10.89, 0.84], [9.57, 10.06, 10.95], [10.81, 7.49, 4.27], [4.68, 2.56, 2.83], [10.2, 2.41, 2.09], [4.18, 10.04, 8.7], [2.14, 3.53, 1.51], [10.49, 2.2, 9.8], [7.26, 6.6, 5.27], [1.8, 9.21, 2.96], [9.35, 0.07, 3.01], [7.34, 2.36, 3.01], [2.11, 0.76, 5.94], [3.21, 3.01, 7.17], [7.79, 8.86, 8.56], [4.99, 5.02, 6.49], [4.06, 8.25, 1.14], [1.75, 3.82, 9.43], [10.51, 4.69, 0.24], [7.44, 3.61, 7.06], [1.94, 1.3, 2.74], [8.88, 9.01, 5.77], [5.45, 2.51, 0.31], [0.05, 7.52, 1.21], [2.55, 3.79, 4.28], [10.88, 4.95, 3.04], [0.67, 2.59, 7.39], [7.77, 0.93, 8.47], [7.02, 6.27, 8.31], [8.31, 8.7, 2.51], [2.64, 6.62, 10.93], [4.47, 4.85, 1.36], [2.96, 9.25, 5.27], [1.51, 9.38, 10.77], [6.64, 9.61, 0.38], [1.07, 7.98, 6.62], [0.46, 6.81, 9.5], [1.55, 0.38, 8.55], [10.89, 2.36, 4.66], [2.73, 5.95, 7.71], [8.0, 3.5, 9.89], [5.5, 7.98, 6.9], [4.19, 10.95, 3.53]], "Si": [[0.36, 3.23, 8.81], [1.1, 1.06, 7.14]], "Sn": [[8.17, 10.52, 1.43], [2.22, 10.83, 4.15], [9.99, 5.61, 4.78], [1.9, 7.68, 4.53], [5.04, 9.72, 2.05], [10.68, 9.42, 6.65], [6.68, 4.57, 5.39], [5.83, 1.24, 4.0], [4.61, 6.43, 0.23], [3.77, 3.17, 9.01], [7.1, 7.99, 10.22], [0.59, 6.29, 7.64], [4.84, 6.35, 7.97], [2.85, 4.63, 6.11], [2.86, 10.69, 9.93], [9.32, 3.04, 0.44], [0.93, 3.11, 3.13], [6.87, 7.08, 3.15], [6.76, 1.92, 9.94], [3.49, 1.89, 1.4], [10.56, 8.37, 10.35], [9.61, 5.98, 1.49], [6.74, 1.69, 6.82], [9.69, 9.2, 3.84], [9.08, 2.07, 3.95], [2.05, 8.09, 1.32], [7.62, 7.72, 6.91]]}}, "density": {"method": "The volume that VASP's r²SCAN+rVV10 gave after the learned potential's quench.", "known_error": "It was 4% from the measured density (root mean square) in 45 oxide glasses and dense films.", "g_per_cm3": 6.32}, "thermal_conductivity": {"method": "Calculated by the harmonic theory of Allen and Feldman, in r²SCAN+rVV10 without spin, by our plane-wave PAW DFT code. That relaxed the cell's atoms again at its volume, to 0.003 eV/Å, and found its force constants by perturbation theory, at 500 eV and Γ. They were interpolated to 4×4×4 wavevectors, with the long-ranged forces of the Born charges. A mode's diffusivity sums its couplings to the others by the heat flux, and we gave that sum's delta function a Gaussian's standard deviation of 1.1 meV, which is four spacings of the lower half of the modes. The modes have Bose–Einstein statistics, and the structure is frozen at every temperature. Anharmonicity, the long free paths of sound waves, any electrons' heat and a film's interfaces are left out.", "known_error": "It usually reads low, and it failed its check on films. For about 55 bulk oxide glasses at room temperature, it gave a median 0.8 of the measured value, and 0.65 to 1.1 for eight in ten. About a quarter of those were measured as diffusivities, which we multiplied by our own heat capacities. For 19 oxide and nitride films the median was 0.8 too, but that range was 0.5 to 1.6, and it predicted the changes between one laboratory's films no better than assuming none. In–Zn and In–Ga–Zn oxides read 0.45 to 0.75, and no oxide of Hf or Zr could be checked. Other temperatures are nearly unchecked, and the cold values can be much lower still, as Si₃N₄'s was at 100 K.", "at_300_k_w_per_m_k": 0.766, "along_x_y_and_z_at_300_k_w_per_m_k": [0.776, 0.72, 0.802], "by_temperature_w_per_m_k": {"100 K": 0.418, "150 K": 0.555, "200 K": 0.651, "250 K": 0.718, "300 K": 0.766, "400 K": 0.824, "500 K": 0.857, "600 K": 0.876}}, "dielectric_response": {"method": "Perturbation theory in r²SCAN+rVV10 by our DFT code, on a shifted 2×2×2 mesh, with the ions' part from the harmonic modes at Γ. One soft mode can dominate that part in a cell.", "known_error": "These weren't themselves checked against measurements. In 356 oxide cells both constants were a median 2% above those of a method in VASP, whose static constant erred by about 25% against measured oxides. That one was 1.6 to 1.8 times too high for five of nine films with much La or Zr, and only 0.4 to 0.6 of the four highest measured constants, those of Nb₂O₅, SrTa₂O₆, LaLuO₃ and a bismuth borate.", "electronic_dielectric_constant": 4.16, "static_dielectric_constant": 14.5, "mean_born_charges_e": {"In": 3.35, "O": -2.05, "Si": 3.46, "Sn": 4.08}}, "run_times": ["r²SCAN+rVV10 relaxation, perturbation theory with a field and Allen–Feldman sums in our DFT code (102 atoms): 639 s on 16 vCPUs (AMD EPYC)."]}